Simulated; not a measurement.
{"formula": "Sc4CoRhCu2", "space_group": "R-3m", "property": "optical response and colour of a metal", "method": {"name": "r²SCAN", "program": "dft", "known_error": "In our tests on 21 metals, its reflectance near 633 nm missed the measured one by 4 percentage points in the median, but by 19 to 28 in copper, TiN and AuAl₂, and in an earlier test by 38 in VN."}, "notes": ["The spectrum is that of independent particles, without local fields or spin–orbit coupling. The free electrons' damping isn't calculated, but taken as 0.1 eV. The transitions between bands are smeared by 0.1 eV, and their lifetimes, which would smooth peaks and dips, are left out.", "A reflectance is a flat surface's at normal incidence, and the colour is that of its mirror reflection in daylight. They and ε are means over polarisations. The film is free-standing and has that mean ε, and the sunlight is AM1.5G. The sphere is far smaller than the wavelength, and a value for a range is a mean over photon energy. The dip is the lowest clear local minimum from 390 to 750 nm, and its place is only rough.", "r²SCAN puts the filled d bands of Cu too high, so any transitions from them begin too low, in a true metal by some tenths of an eV. These are the figures of the magnetic order that is given, and can change much with that order. The plasma energy and colour can be far off if the moments are false.", "The lowest plasmon is taken as the first energy at which ε₁ rises through zero with an ε₂ under 2, or under 5 if that zero is sharp. The strongest peak of energy loss can lie far higher. Over 8 eV ε₁ often grazes zero, so the plasmon can be many eV wide, and another zero could have counted. Its energy hasn't been tested against measurement.", "The remaining notes are on the crystal's structure and ground state.", "r²SCAN puts the magnetic metals Cr, Fe and Co too low in energy beside many of their compounds, so one that has been made can seem unstable, most of all where that element is among its competing phases.", "r²SCAN can give a metal moments that are too large, or that the real one lacks, and can choose the wrong order."], "caution": "The crystal's structure or ground state is in some doubt; see the notes after the results.", "values": {"unscreened_plasma_energy_of_free_electrons_eV": 4.52, "least_unscreened_plasma_energy_over_polarisations_eV": 4.32, "polarisation_of_plasmon_and_onset": "none, as they are those of the mean ε", "lowest_plasmon_eV": 13.2, "interband_onset_eV": null, "reflectance_percent": {"450 nm": 40, "550 nm": 45, "633 nm": 52, "650 nm": 52}, "permittivity_at_633_nm": {"ε1": -3.1, "ε2": 13}, "dip_in_reflectance": {"wavelength_nm": 390, "reflectance_percent": 35}, "interband_ε2": {"0.5 eV": 67, "0.75 eV": 33, "1 eV": 24, "1.25 eV": 20, "1.5 eV": 15, "2 eV": 12, "3 eV": 8.6, "5 eV": 9.6}, "plasmonic_quality_−ε1/ε2_at_633_nm": 0.24, "colour_CIELAB": {"L*": 74, "a*": 3, "b*": 7, "C*": 8}, "sunlight_absorbed_by_an_opaque_piece_percent": 42, "daylight_through_a_10_nm_film_percent": 38, "width_of_hyperbolic_range_eV": 0.0, "absorption_of_a_small_sphere_in_water_um2_per_um3": {"400 to 700 nm": 22, "700 to 1350 nm": 7.4}, "mean_interband_ε2_from_800_to_2500_nm": 28}, "structure": {"cell": {"a": 4.539, "c": 22.257}, "sites": [["Sc", "6c", 0, 0, 0.1238], ["Sc", "6c", 0, 0, 0.3739], ["Co", "3a", 0, 0, 0], ["Rh", "3b", 0, 0, 0.5], ["Cu", "6c", 0, 0, 0.2512]], "relaxed_in": "r²SCAN", "starting_structure": "a calculated one from the Alexandria database"}, "ground_state": {"method": "r²SCAN", "program": "dft", "energy_above_hull_meV_per_atom": 22, "magnetic_order": "ferromagnetic", "kind_of_order_is_decided_in_this_method": false}, "notes_on_the_results": {"notes": ["The free electrons' plasma energy is 4.52 eV (4.6 across c and 4.3 along c). The mean ε₁ first rises through zero at 2.48 eV, but with an ε₂ of 10 that is too damped to count as a plasmon. The lowest zero that is sharp, or has little loss, is the plasmon at 13.20 eV.", "Up to 8 eV, the mean ε₂ of the transitions between bands has a local peak of 12 at 4.5 eV. It is already over 1 at 0.3 eV, the lowest energy that is looked at, so no onset is given. A clear window, in which it stays under 1 just above the plasmon, is looked for only where the plasmon lies under 5 eV.", "At 633 nm, depending on the polarisation, it reflects 53% across c and 50% along c, a contrast of 3 points.", "The absorption of a small sphere of it in water has no strong, clear peak between 0.5 and 5 eV, but rises to 55 μm² per μm³ by 5 eV. The sphere's plasmon needs ε₁ near −3.5 and a small ε₂.", "From 2.47 eV to 2.76 eV, ε₁ is negative for one polarisation and positive for another, and that is the widest of several such stretches. But to count as hyperbolic it has to be larger in size than ε₂ in both, and no such range is 0.05 eV wide. Within that stretch it comes nearest at 2.68 eV, where ε is 0.61 + 9.5i across c and −0.32 + 10i along c.", "The remaining notes are on the crystal's structure and ground state.", "The magnetic order is undecided, since the lowest states are too close to rank with confidence."]}, "run_times": {"this_property": ["r²SCAN single point with independent-particle optics (8 atoms, 1,600 k-points, 130 bands, k·p interpolation between the k-points, spin-polarised): 1.7 min on 16 vCPUs (AMD EPYC)."]}}